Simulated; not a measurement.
{"formula": "C4H14CoN2O6P2", "space_group": "C2/c", "property": "magnetic ground state among collinear orders", "method": {"name": "r²SCAN+rVV10", "program": "dft", "known_error": "On insulators without a U in our tests, it told rightly whether a magnet has a net moment or is an antiferromagnet in 124 of 135, missed measured ordered moments by 0.4 μB on average, and gave an order to 9 of 22 that really have none. Its competing phases and elements may have used one too. Put on one zero, their energies agreed within 0.13 meV per atom in nine of ten, but about one magnetic run in fifty ended in another state."}, "notes": ["The moments are spins alone, and a site's is that within a sphere whose radius is about 0.4 of its atom's shortest bond.", "A label such as O1 counts that element's sites, in the structure's order.", "Without a U, the gap in r²SCAN+rVV10 of a compound with moments on an open d shell can be several times too narrow."], "caution": "Some of these results are doubtful; see the notes after them.", "structure": {"cell": {"a": 17.283, "b": 7.291, "c": 8.715, "beta": 104.72}, "sites": [["N", "8f", 0.1904, 0.1105, 0.4875], ["H", "8f", -0.004, 0.1605, 0.0933], ["H", "8f", 0.1181, 0.3235, 0.5365], ["H", "8f", 0.164, 0.0113, 0.5471], ["H", "8f", 0.1619, 0.1111, 0.3651], ["H", "8f", 0.1963, 0.4579, 0.3659], ["H", "8f", 0.2055, 0.2778, 0.688], ["H", "8f", 0.2215, 0.4311, 0.0528], ["Co", "4e", 0, 0.586, 0.25], ["C", "8f", 0.1815, 0.291, 0.5598], ["C", "8f", 0.2242, 0.4392, 0.4922], ["P", "8f", 0.0688, 0.2447, 0.0869], ["O", "8f", 0.0685, 0.2637, 0.9124], ["O", "8f", 0.073, 0.4279, 0.1735], ["O", "8f", 0.1364, 0.1176, 0.1709]], "relaxed_in": "r²SCAN+rVV10", "starting_structure": "a measured one from the Crystallography Open Database"}, "values": {"magnetic_order": "antiferromagnetic", "kind_of_order_is_decided_in_this_method": true, "net_moment_μB_per_formula_unit": 0.0, "site_moments_μB": {"Co": [2.46, -2.46], "O1": [0.04, -0.04], "O2": [0.04, -0.04]}, "list_of_orders": [{"order": "spins opposed in all of the Co–Co pairs at 4.53 Å, all at 7.29 Å and half at 8.96 Å", "energy_meV_per_magnetic_atom": -2.7}, {"order": "spins opposed in all of the Co–Co pairs at 4.53 Å, none at 7.29 Å and none at 8.96 Å", "energy_meV_per_magnetic_atom": -2.7}, {"order": "the ground state's order (spins opposed in all of the Co–Co pairs at 4.53 Å, none at 7.29 Å and all at 8.96 Å)", "energy_meV_per_magnetic_atom": -2.7}, {"order": "spins opposed in half of the Co–Co pairs at 4.53 Å, all at 7.29 Å and all at 8.96 Å", "energy_meV_per_magnetic_atom": -1.4}, {"order": "parallel spins", "energy_meV_per_magnetic_atom": 0}]}, "ground_state": {"method": "r²SCAN+rVV10", "program": "dft", "energy_above_hull_meV_per_atom": 126}, "notes_on_the_results": {"notes": ["By their coarse meshes of k-points, the list's energies can be several meV off.", "Spins are opposed in all of the Co–Co pairs at 4.53 Å. The spins form alternating (001) layers, 4.2 Å apart.", "This is the lowest state found from ten collinear starts. The list's distances and energies, per Co, are from rougher runs with fewer k-points, on the structure relaxed from parallel spins. With the full k-points, and relaxed only where that promised a gain, this state lies 2.7 meV per Co below parallel spins. Relaxing this order promised next to no gain, so its structure is the one to which the parallel start relaxed. The list leaves out further states, from −1.4 up."]}}